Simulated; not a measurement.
{"formula": "Si2Se", "space_group": "Cmcm", "property": "Seebeck coefficient against doping and temperature", "of": {"carriers": "electrons"}, "method": {"name": "Boltzmann equation at a constant relaxation time, on r²SCAN's bands with spin–orbit coupling and without rVV10", "program": "The DFT code and BoltzTraP2 26.3.1", "known_error": "In our tests on six undoped semimetals at 300 K, it had the wrong sign in four, and missed the measured coefficients by 9 to 177 μV/K. In later tests with the DFT code on ScAs and WSi₂, whose bands overlap by over 1 eV, it had the right signs, and missed their small coefficients by up to 7 μV/K. In our tests on 18 doped crystals with gaps under 1 eV in r²SCAN, it missed 76 measured coefficients by 24 μV/K in the median, and nine in ten by under 100. Our checks add no k-points between the lines that a note describes, so a value can occasionally be off by several times what they show, above all where many bands cross near an edge, as in a supercell."}, "notes": ["Each mass is that of one parabolic band with as many electrons and the same conductivity or Seebeck coefficient. Those are of the electrons alone, and count the undoped crystal's own among them.", "While one sign of carrier conducts, the coefficient depends on how the relaxation time changes with energy, and not on its length. The second set of values has scattering in proportion to the density of states, which in doped crystals missed measurements by more, nearly always falling short, and sometimes had the wrong sign.", "Doping only moves the Fermi level in the static crystal's bands, which is crude at 10²¹ per cm³. Phonon drag and polarons are left out, and whether the crystal can be so doped or so heated isn't calculated."], "caution": "Some of these results are doubtful; see the notes after them.", "values": {"net_doping_per_cm3": [1e+18, 1e+19, 1e+20, 1e+21], "seebeck_coefficient_microvolt_per_K": {"300 K": [-59, -198, -77, null], "600 K": [-26, -73, -122, null], "900 K": [-24, -44, -129, -81]}, "seebeck_coefficient_with_scattering_by_density_of_states_microvolt_per_K": {"300 K": [10, -156, -71, null], "600 K": [-17, -56, -108, null], "900 K": [-35, -49, -104, 27]}, "seebeck_coefficient_by_axis_microvolt_per_K": {"a": {"300 K": [-67, -201, -79, null], "600 K": [-37, -83, -125, null], "900 K": [-35, -55, -132, -64]}, "b": {"300 K": [304, 300, -7, null], "600 K": [259, 277, 261, null], "900 K": [236, 244, 266, null]}, "c": {"300 K": [-243, -233, -71, null], "600 K": [-167, -182, -118, null], "900 K": [-140, -150, -150, -122]}}, "conductivity_over_relaxation_time_1e18_per_ohm_m_s": {"300 K": [0.59, 1.0, 8.5, null], "600 K": [2.7, 2.8, 8.5, null], "900 K": [5.4, 5.5, 9.3, 56]}, "conductivity_over_relaxation_time_by_axis_1e18_per_ohm_m_s": {"a": {"300 K": [1.4, 2.4, 20, null], "600 K": [6.1, 6.5, 20, null], "900 K": [12, 13, 22, 130]}, "b": {"300 K": [0.16, 0.063, 0.044, null], "600 K": [0.78, 0.6, 0.11, null], "900 K": [1.5, 1.3, 0.44, null]}, "c": {"300 K": [0.25, 0.63, 5.2, null], "600 K": [1.1, 1.3, 4.9, null], "900 K": [2.2, 2.3, 5.1, 39]}}, "undoped_seebeck_coefficient_microvolt_per_K": {"300 K": -23, "600 K": -20, "900 K": -21}, "undoped_seebeck_coefficient_with_scattering_by_density_of_states_microvolt_per_K": {"300 K": 40, "600 K": -13, "900 K": -33}, "undoped_seebeck_coefficient_by_axis_microvolt_per_K": {"a": {"300 K": -31, "600 K": -31, "900 K": -32}, "b": {"300 K": 296, "600 K": 256, "900 K": 235}, "c": {"300 K": -230, "600 K": -165, "900 K": -139}}, "undoped_conductivity_over_relaxation_time_1e18_per_ohm_m_s": {"300 K": 0.58, "600 K": 2.6, "900 K": 5.3}, "undoped_conductivity_over_relaxation_time_by_axis_1e18_per_ohm_m_s": {"a": {"300 K": 1.3, "600 K": 6.1, "900 K": 12}, "b": {"300 K": 0.18, "600 K": 0.8, "900 K": 1.5}, "c": {"300 K": 0.23, "600 K": 1.1, "900 K": 2.1}}, "undoped_carriers_of_each_sign_per_cm3": {"300 K": 3.3e+18, "600 K": 1.6e+19, "900 K": 3.5e+19}, "fermi_level_above_the_conduction_band_bottom_eV": {"300 K": [-0.04, -0.01, 0.1, null], "600 K": [-0.05, -0.03, 0.09, null], "900 K": [-0.05, -0.04, 0.07, 0.48]}, "conductivity_mass_in_electron_masses": {"300 K": [0.32, 0.32, 0.33, null], "600 K": [0.33, 0.33, 0.34, null], "900 K": [0.35, 0.35, 0.36, 0.5]}, "seebeck_mass_in_electron_masses": {"300 K": [0.74, 0.72, 0.58, null], "600 K": [0.6, 0.6, 0.54, null], "900 K": [0.56, 0.55, 0.54, 0.94]}, "highest_power_factor_over_relaxation_time_1e10_W_per_m_K2_s": {"300 K": 6.9, "600 K": 18, "900 K": 37}, "doping_at_that_power_factor_per_cm3": {"300 K": 4e+19, "600 K": 1e+21, "900 K": 1e+21}, "seebeck_coefficient_at_that_power_factor_microvolt_per_K": {"300 K": -144, "600 K": -57, "900 K": -81}, "with_a_coefficient_of_at_least_100_microvolt_per_K": {"highest_power_factor_over_relaxation_time_1e10_W_per_m_K2_s": {"600 K": 13, "900 K": 21}, "doping_at_that_power_factor_per_cm3": {"600 K": 1e+20, "900 K": 3e+20}, "seebeck_coefficient_at_that_power_factor_microvolt_per_K": {"600 K": -120, "900 K": -100}}, "gap_of_these_bands_eV": 0.07}, "structure": {"cell": {"a": 3.909, "b": 19.45, "c": 3.606}, "sites": [["Si", "4c", 0, 0.0371, 0.25], ["Si", "4c", 0, 0.6048, 0.25], ["Se", "4c", 0, 0.3201, 0.25]], "relaxed_in": "r²SCAN+rVV10", "starting_structure": "a calculated one from the Alexandria database"}, "ground_state": {"method": "r²SCAN+rVV10", "program": "dft", "energy_above_hull_meV_per_atom": 53, "magnetic_order": "none"}, "notes_on_the_results": {"notes": ["The undoped crystal's own electrons and holes change the coefficient by 10 μV/K or more up to 10¹⁹ per cm³ at 300 K, up to 10¹⁹ at 600 K and up to 10²⁰ at 900 K, and the second set's often at heavier doping and lower temperature too. Those values hang on the gap, and on giving electrons and holes the same relaxation time. r²SCAN usually makes a gap too narrow. HSE06 gives these bands a gap of 0.50 eV.", "The bands have a gap of 0.07 eV, against a gap of 0.07 eV without spin–orbit coupling. A narrow gap or an overlap can change much with the method, and these results with it.", "Within 0.3 eV of their bottom, the conduction bands have minima at the zone-boundary point k = (0, 1, 0) (one valley). Here k is in the reciprocal axes of the conventional cell. Valleys with a barrier of under 15 meV between them count as one. Where two bands cross, the interpolation can make the crossing look like a valley.", "The sums count the calculated bands' states within 1.2 eV of the band edges, with BoltzTraP2's limit on the Fermi function's argument (fd._FD_XMAX) set to 60. For the second set, our script finds the mean squared velocity at each energy in bins of 0.005 meV, on up to eight randomly shifted k-meshes.", "BoltzTraP2 interpolated the bands from 824 k-points that symmetry leaves distinct, and misses further points near the edges by about 1 meV. The crystal's lattice planes lie up to 9.7 Å apart, so each k-point near a band edge was put on a line of 16 across the zone, at right angles to those planes. As a check, the sums were repeated with lines of half as many, and with a Fourier series that is smoother from one line to the next, and on a coarser mesh of the interpolated bands, each time with other random shifts. That changes the given tables of Seebeck coefficients and conductivities by 3% or less, with a coefficient's size taken as at least 86 μV/K and at most 500. Any that it changes by over 5%, or doesn't give, is null, as is an axis's coefficient wherever its conductivity is. So is any mass or power factor that rests on one, or itself changes by over 10%, or whose best doping isn't settled.", "If the real crystal has a gap, even HSE06 may leave it too narrow or closed, since the structure was relaxed without one, which can move the bonds that set it.", "The undoped values hang on the gap, and the coefficient above all on the assumption that electrons and holes have the same relaxation time. At 300 K the two sets disagree even in its sign, so the bands alone don't settle it.", "A Seebeck coefficient is also null where the Fermi level would lie over 0.5 eV beyond the gap, which wasn't calculated.", "The values without an axis are for grains of all orientations side by side. It can conduct under 5% as well along b as it does at best, so the coefficient there is of little use, and a few carriers of the other sign can set it.", "The highest power factor is sought among the dopings of 10¹⁷ to 10²¹ per cm³ that give the coefficient the carriers' own sign, and leave the Fermi level within 0.5 eV of the gap. At 600 and 900 K it is still rising at one of those limits. At 600 and 900 K its coefficient is under 100 μV/K in size, so the carriers' own conduction of heat would leave a poor thermoelectric.", "The remaining notes are on the crystal's structure and ground state.", "The ground state's bands, in r²SCAN+rVV10, touch or overlap only slightly, and that functional can close a real gap."]}, "run_times": {"this_property": ["r²SCAN single point, 2 runs (6 atoms): 5 s (80 k-points) and 9 s (640 k-points) on 4 vCPUs (AMD EPYC).", "r²SCAN single point with band energies (6 atoms, 320 k-points, bands at 288 k-points): 5 s on 16 vCPUs (AMD EPYC).", "r²SCAN single point with band energies (6 atoms, 320 k-points, bands at 4 k-points): 6 s on 4 vCPUs (AMD EPYC).", "r²SCAN+SOC single point with band energies, 4 runs (6 atoms, 432 k-points): from 13 s (bands at 65 k-points) to 19 s (bands at 154 k-points) on 16 vCPUs, summing to 63 s.", "r²SCAN+SOC single point with band energies, 2 runs (6 atoms, 432 k-points, bands at 200 k-points): 72 to 74 s each on 4 vCPUs (Intel Xeon).", "BoltzTraP2, band interpolation and Boltzmann transport, 4 runs (6 atoms, 5 bands): from 33 s to 59 s (both of those: 824 irreducible k-points) on 4 vCPUs (AMD EPYC), summing to 3.2 min.", "BoltzTraP2, band interpolation and search for valleys (6 atoms, 5 bands, 430 irreducible k-points): 15 s on 4 vCPUs (AMD EPYC).", "Together these used 43 vCPU-minutes."]}}